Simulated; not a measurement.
{"formula": "LiRuIn2", "space_group": "Fm-3m", "property": "surface energy and work function", "of": {"face": "(1 0 0)", "terminations": ["2 In, with LiRu at 1.62 Å beneath it as cut", "LiRu, with 2 In at 1.62 Å beneath it as cut"]}, "method": {"name": "r²SCAN on a slab", "program": "dft", "known_error": "In our r²SCAN tests, work functions were 0.2 eV too low on average and up to 0.7 (37 faces of 16 crystals), and five elements' mean surface energies within 21% of measurement; compounds' are untested."}, "notes": ["The surface stress is rough: in our test on one face of a metal, it went from 0.8 to 1.9 N/m with the mesh and the thickness.", "The cut breaks 19.1 Li–In (2.80 Å), 19.1 Ru–In (2.80 Å), 9.6 In–In (3.23 Å) and 9.6 Li–Ru (3.23 Å) bonds per nm², for the two new faces together.", "The slab's two sides differ, so its energy and stress are their means, and any pair of numbers is in the order of the terminations.", "The slab is bare and stoichiometric. A learned potential (PET-OMat) chose its cut and starting positions, from which r²SCAN relaxed it, with its middle held. A reconstruction may have been missed, and no other thickness was tried."], "caution": "Some of these results are doubtful; see the notes after them.", "values": {"mean_surface_energy_J_per_m2": 1.46, "work_function_eV": [3.63, 3.5], "mean_tensile_surface_stress_averaged_over_directions_N_per_m": 0.9, "outer_atoms_move_out_from_slab_middle_A": [{"In": -0.01}, {"Li": 0.32, "Ru": -0.24}]}, "structure": {"cell": {"a": 6.464}, "sites": [["Li", "4a", 0, 0, 0], ["Ru", "4b", 0.5, 0.5, 0.5], ["In", "8c", 0.25, 0.25, 0.25]], "relaxed_in": "r²SCAN", "starting_structure": "a measured one from the Crystallography Open Database", "slab": {"atoms": 20, "thickness_A": 16.2, "surface_cell": {"a": 4.57, "b": 4.57, "gamma": 90.0}}}, "ground_state": {"method": "r²SCAN", "program": "dft", "energy_above_hull_meV_per_atom": 54, "magnetic_order": "none"}, "notes_on_the_results": {"notes": ["The final run, on a finer mesh than the relaxation's, leaves forces of up to 0.11 eV/Å, so the moves are rough.", "Another cut of this face gives 1.25 J/m²."]}, "run_times": {"this_property": ["The learned potential PET-OMat, first guess at the structure, which DFT may not use (4 atoms): 6 s on 4 vCPUs (AMD EPYC).", "The learned potential PET-OMat, screening and relaxations of candidate slabs, 3 runs (at most 112 atoms): from 28 s (1 face) to 91 s (8 faces) on 16 vCPUs (AMD EPYC), summing to 2.7 min.", "r²SCAN relaxation in a fixed cell, 5 runs (cell with vacuum): from 21 s (28 atoms, 48 k-points, 5 steps) to 42 s (40 atoms, 36 k-points, 4 steps) on 16 vCPUs (AMD EPYC), summing to 2.3 min.", "r²SCAN single point, 5 runs: from 32 s (4 atoms, 2,592 k-points) to 69 s (4 atoms, 3,132 k-points) on 4 vCPUs (AMD EPYC), summing to 4.0 min.", "r²SCAN single point, 5 runs: from 14 s (20 atoms, 144 k-points, cell with vacuum) to 41 s (40 atoms, 81 k-points, cell with vacuum) on 16 vCPUs (AMD EPYC), summing to 2.3 min.", "Together these used 2.2 vCPU-hours.", "These runs were for 5 cuts of its faces together."]}}